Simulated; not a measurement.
{"formula": "La2Ni3", "space_group": "Cmce", "property": "surface energy and work function", "of": {"face": "(0 0 1)", "terminations": ["Ni, with La at 0.75 Å beneath it as cut", "La, with 2 Ni at 1.23 Å beneath it as cut"]}, "method": {"name": "r²SCAN on a slab", "program": "dft", "known_error": "In our r²SCAN tests, work functions were 0.2 eV too low on average and up to 0.7 (37 faces of 16 crystals), and five elements' mean surface energies within 21% of measurement; compounds' are untested."}, "notes": ["The slab has no spin, so any moment that Ni would take up at the face is left out.", "The surface stress is rough: in our test on one face of a metal, it went from 0.8 to 1.9 N/m with the mesh and the thickness.", "The cut breaks 33.5 La–Ni (2.99 to 3.54 Å), 12.6 La–La (3.32 to 3.44 Å) and 8.4 Ni–Ni (2.49 Å) bonds per nm², for the two new faces together.", "The slab's two sides differ, so its energy and stress are their means, and any pair of numbers is in the order of the terminations.", "The slab is bare and stoichiometric. A learned potential (PET-OMat) chose its cut and starting positions, from which r²SCAN relaxed it, with its middle held. A reconstruction may have been missed, and no other thickness was tried."], "structure": {"cell": {"a": 4.96, "b": 9.621, "c": 7.943}, "sites": [["La", "8f", 0, 0.1539, 0.4052], ["Ni", "4a", 0, 0, 0], ["Ni", "8e", 0.25, 0.4113, 0.25]], "relaxed_in": "r²SCAN", "starting_structure": "a measured one from the Crystallography Open Database", "slab": {"atoms": 20, "thickness_A": 15.9, "surface_cell": {"a": 4.96, "b": 5.41, "gamma": 62.7}}}, "values": {"mean_surface_energy_J_per_m2": 1.19, "work_function_eV": [2.96, 2.1], "mean_tensile_surface_stress_averaged_over_directions_N_per_m": 1.8, "outer_atoms_move_out_from_slab_middle_A": [{"Ni": -0.55}, {"La": -0.01}]}, "ground_state": {"method": "r²SCAN", "program": "dft", "energy_above_hull_meV_per_atom": 3, "magnetic_order": "none"}, "notes_on_the_results": {"notes": ["Another cut of this face gives 1.08 J/m², as the mean of its two sides.", "Another cut of this face gives 1.18 J/m²."]}, "run_times": {"this_property": ["The learned potential PET-OMat, first guess at the structure, which DFT may not use (10 atoms): 13 s on 4 vCPUs (AMD EPYC).", "The learned potential PET-OMat, screening and relaxations of candidate slabs, 3 runs (at most 112 atoms): from 62 s (1 face) to 14 min (13 faces) on 16 vCPUs, summing to 16 min.", "r²SCAN relaxation in a fixed cell, 6 runs (cell with vacuum): from 37 s (30 atoms, 40 k-points, 4 steps) to 6.3 min (60 atoms, 20 k-points, 10 steps) on 16 vCPUs (AMD EPYC), summing to 16 min.", "r²SCAN single point, 12 runs: from 22 s (10 atoms, 1,089 k-points) to 2.8 min (60 atoms, 35 k-points, cell with vacuum) on 16 vCPUs (AMD EPYC), summing to 15 min.", "Together these used 13 vCPU-hours.", "These runs were for 6 cuts of its faces together."]}}